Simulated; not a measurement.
{"formula": "Ba2GeAs2", "space_group": "P2_1/c", "property": "point defect", "of": {"defect": "S on As's site", "site": ["As", "4e", 0.2363, 0.6003, 0.6637]}, "method": {"name": "HSE06 supercell at one k-point, with the atoms held where r²SCAN+rVV10 left them after a search in PBEsol, and corrected for its size", "program": "VASP 6.6.1, with our DFT code for the band gap and the permittivities, and pydefect 0.10.1 for the correction"}, "notes": ["Charges from +3 to −1 were calculated, in a supercell of 60 atoms whose images lie 9.7 Å apart. There, at one mean-value k-point, away from Γ, VASP relaxed 16 defect structures with PBEsol, and then, with r²SCAN+rVV10, the best at each charge that the defect held. A relaxation stops, often at its first step in the second functional, once it is predicted to gain under 4 meV more in the first or 8 meV in the second, and that gain is counted. One that runs out of steps may have up to 50 meV left. The size correction (after Kumagai and Oba) uses a static permittivity of 14.9 to 18.9 by axis. Of two sites it is on the one that is lowest at a charge of +1, by 0.03 eV in PBEsol. Its other charges were started only there, and on another site its levels may differ.", "Only the nearest neighbours are listed, so longer bonds may be left out."], "caution": "The crystal's structure or ground state is in some doubt; see the notes after the results.", "values": {"host_band_gap_eV": 0.91, "stable_charges": [1, -1], "further_charges_may_be_stable": true, "transition_levels": [{"charges": "+1/-1", "above_valence_band_eV": 0.7, "below_conduction_band_eV": 0.21}]}, "structure": {"cell": {"a": 8.743, "b": 9.69, "c": 7.662, "beta": 106.04}, "sites": [["Ba", "4e", 0.0034, 0.1418, 0.2577], ["Ba", "4e", 0.4824, 0.6625, 0.1022], ["Ge", "4e", 0.3604, 0.0318, 0.9756], ["As", "4e", 0.2363, 0.6003, 0.6637], ["As", "4e", 0.2436, 0.099, 0.6671]], "relaxed_in": "r²SCAN+rVV10", "starting_structure": "a calculated one from the Materials Project"}, "ground_state": {"method": "r²SCAN+rVV10", "program": "our DFT code", "energy_above_hull_meV_per_atom": 0, "magnetic_order": "none"}, "notes_on_the_results": {"notes": ["VASP then ran HSE06 on four of the defect's structures and on the perfect cell, with the atoms held. Those are the states that were stable in r²SCAN or might become so, and the hybrid hasn't tested any other charge. The valence-band top is the perfect cell's highest level, moved by r²SCAN's step from its k-point to the true top, and the gap of 0.9 eV is HSE06's by our DFT code.", "As the Fermi level rises through the gap, the defect's charge goes from +1 to −1. (+1/−1) lies 0.70 eV above the valence-band top and 0.21 eV below the conduction-band bottom. It takes more than one electron at once, but there the charge 0 lies 0.05 eV higher, so near that a negative U isn't shown.", "Counting from the valence-band top, the study from r²SCAN+rVV10's energies, in the same gap, has (+1/−1) at 0.62 eV.", "At a charge of +1, it has 1 Ge at 2.35 Å, where As had 1 Ge at 2.40 Å. At a charge of −1, it has 5 Ba at 3.03 to 3.68 Å and 1 Ge at 3.19 Å, where As had 1 Ge at 2.40 Å and 3 Ba at 3.27 to 3.35 Å, and lies 0.7 Å off the site.", "The remaining notes are on the crystal's structure and ground state.", "At its size, the gap in r²SCAN+rVV10 is typically 20 to 40% too narrow, by our tests, and can be under half the real one."], "on_the_method": {"known_error": "Twenty donors' levels were 0.13 eV from measured ones on average, but the eight deeper than 0.1 eV were 0.3 off and the worst 1.2."}}, "run_times": {"this_property": ["Our DFT code, r²SCAN single point (20 atoms, 16 k-points): 16 s on 4 vCPUs (AMD EPYC).", "Our DFT code, r²SCAN single point (20 atoms, 72 k-points): 14 s on 16 vCPUs (AMD EPYC).", "Our DFT code, r²SCAN single point with band energies, 3 runs (20 atoms, 40 k-points): from 13 s (bands at 29 k-points) to 34 s (bands at 99 k-points) on 16 vCPUs (AMD EPYC), summing to 62 s.", "Our DFT code, HSE06 single point with band energies (20 atoms, 24 k-points, bands at 3 k-points): 4.5 min on 32 vCPUs (AMD EPYC).", "Our DFT code, r²SCAN single point with band energies (20 atoms, 36 k-points, bands at 4 k-points): 10 s on 16 vCPUs (Intel Xeon).", "Our DFT code, r²SCAN DFPT Γ-point phonons, permittivity and Born charges with their ground state (20 atoms, 40 k-points, further k-points of its own for the field's response): 3.9 min on 16 vCPUs (AMD EPYC).", "pydefect, finite-size charge corrections, 35 runs: 2 to 6 s each on 4 vCPUs, summing to 95 s.", "Its runs, timed or not, include those on the perfect crystal, and the semilocal search for the defect's structures."]}}